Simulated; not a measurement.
{"conductor": "Mo (bcc)", "boundary": "Σ5 (001) twist boundary", "disorientation_deg": 36.9, "guest": "Cl", "series": ["The resistance that guests add to the Σ5 (001) twist boundary of Mo (bcc)", "The resistance that Cl adds to conductors' grain boundaries"], "method": "Landauer transmission at zero bias between two semi-infinite perfect crystals, from plane-wave PAW DFT in our DFT code, in r²SCAN, PBEsol and LAK (the meta-GGA of Lebeda, Aschebrock and Kümmel), all on one structure. The junction's potential comes from a slab of 167 atoms, with about 15 Å or more of each crystal, k-points that span 38 Å or more, a Gaussian smearing of 0.1 eV and no search for lower electronic states. Each crystal's potential comes from a bulk run of its own. The plane waves fade out smoothly around 450 eV in r²SCAN, 390 eV in PBEsol and 570 eV in LAK. The conductance per area, G, is averaged over the electrons' energies at 300 K, with the atoms at rest, and is summed over 620 inequivalent k-points in r²SCAN, which the program refined. With G₁ and G₂ the perfect crystals' ballistic conductances, the specific resistance is 1/G − (1/G₁ + 1/G₂)/2, a formula that takes the arriving electrons' directions to be randomised. 1 fΩ m² is 10⁻¹⁵ Ω m². Those sizes and methods are of the cell with 2.01 guests per nm². The clean boundary has the same cutoffs, in its own repeat.", "structure_found_by": "The clean boundary is flat, ordered and at 0 K. 1,030 trials on interatomic potentials, ranked by the learned potential PET-MAD, proposed its forms. r²SCAN relaxed the best in a periodic bicrystal, whose boundaries are about 13 Å apart, and this is the lowest that ended soundly, or the simplest that ties with it. It was then set between two perfect crystals at r²SCAN's lattice, which were held at the offset of that bicrystal's grains, and r²SCAN relaxed the 21 Å between them again, in a slab with about 7 Å or more of each. At 1.01 guests per nm², a learned potential proposed the guest's sites, r²SCAN relaxed 10 of them, and the lowest sound one was taken. Each denser cell starts from that site in a smaller repeat, with no new search, so it needn't be the lowest form at its coverage, and whether it would form wasn't calculated. Every cell was relaxed as a bicrystal with guests at one of its two boundaries, whose grains could part and slide, and then between perfect crystals as the clean one was. The guests are an ordered array, and not a random one. The dilute guest had no moment over 0.1 μB, so no cell has spin.", "tests": "On 15 ordered grain boundaries in 11 conductors, 25 Å of each crystal in the slab changed the resistance by at most 0.5%. Relaxing a region about 10 Å thicker around each of those boundaries changed its resistance by at most 2%. As a second code, SIESTA with TBtrans repeated 200 of our smaller ordered boundaries in PBEsol, on the same structures and by the same formula. Of those, 95 had a guest, and 183 were drawn at random. It gave no result on 2 more. Our DFT code's whole resistance differed from SIESTA's by a median 1.3%, and by at most 20%. In seven null tests, in which the guest was the host's own atom in a shaken supercell, the resistance came within 1.5% of the clean boundary's, and our margin for a real change is twice that. Without the refined run, what the guests add in the main method moved by a median 0.2% of the clean boundary's resistance, and by at most 3%, in 51 cells of 19 cases. A null test at copper's coherent twin was then 3.6% off, so without that run the margin is 7% at a boundary that reflects under a tenth.", "lab_check": "We found no usable measurement of what a known amount of an impurity adds to a boundary's resistance. On elemental metals' clean boundaries this method missed its lab check, as in earlier studies, since real polycrystals resisted up to several times as much.", "the_dilute_site": {"about": "In r²SCAN, PBEsol and RPBE, on r²SCAN's structures, scaled to each method's lattice, at a fixed length and at 0 K. A negative energy favours the boundary over the guest's lowest site in the bulk. In 20 tests, twice the area moved such an energy by about 0.04 eV on average (3 to 6% of the mean size), and by 0.2 eV at most. The lab check above isn't of these energies.", "sort": "an added atom", "distance_from_the_boundary's_plane_A": 0.35, "segregation_energy_eV": {"r²SCAN": -2.18, "PBEsol": -1.89, "RPBE": -1.79}}, "by_coverage": [{"guests_per_nm2": 1.01, "guests'_spacing_along_their_rows_and_between_those_A": [10.0, 9.9], "doubts": ["Some of these results are doubtful; see the notes after them."], "results": {"r²SCAN": {"specific_resistance_fOhm_m2": 1.2, "conductance_per_fOhm_m2": 0.4977, "perfect_crystal's_ballistic_conductance_per_fOhm_m2": 1.24, "percent_of_channels_reflected": 59.7, "percent_that_must_reflect_for_want_of_a_channel_at_the_same_wavevector_of_this_cell": 4.0, "program's_estimate_of_the_k_sum's_error_in_the_conductance_percent": 0.6}, "PBEsol": {"specific_resistance_fOhm_m2": 1.13, "conductance_per_fOhm_m2": 0.5211, "perfect_crystal's_ballistic_conductance_per_fOhm_m2": 1.27, "percent_of_channels_reflected": 59.0, "percent_that_must_reflect_for_want_of_a_channel_at_the_same_wavevector_of_this_cell": 4.0, "program's_estimate_of_the_k_sum's_error_in_the_conductance_percent": 0.7}, "LAK": {"specific_resistance_fOhm_m2": 1.3, "conductance_per_fOhm_m2": 0.4685, "perfect_crystal's_ballistic_conductance_per_fOhm_m2": 1.2, "percent_of_channels_reflected": 60.8, "percent_that_must_reflect_for_want_of_a_channel_at_the_same_wavevector_of_this_cell": 3.0, "program's_estimate_of_the_k_sum's_error_in_the_conductance_percent": 0.8}}, "clean_boundary's_specific_resistance_fOhm_m2": {"r²SCAN": 1.12, "PBEsol": 1.07, "LAK": 1.19}, "added_resistance_fOhm_m2": {"r²SCAN": 0.08, "PBEsol": 0.06, "LAK": 0.11}, "added_as_percent_of_the_clean": {"r²SCAN": 8, "PBEsol": 6, "LAK": 9}, "agreement": "All 3 methods with a value have it raise the resistance, by 6% to 9%.", "in_r²SCAN": {"guest's_neighbours_within_1.25_times_its_shortest_bonds_A": {"Mo": [2.36, 2.36, 2.4, 2.43, 2.43, 2.49, 2.49]}, "widening_over_the_clean_boundary_A": 0.13, "grains'_slide_from_the_start_A": 0.0, "largest_change_in_a_distance_under_3.5_A_from_the_start_A": 0.04, "guest's_Bader_charge_e": -0.98}, "notes_on_the_results": {"doubts": ["In r²SCAN and PBEsol and LAK this cell or the clean one lacks the second, refined self-consistent run, so their difference is less sure.", "In the transmission's longer slab r²SCAN leaves a force of 0.14 eV/Å on a relaxed atom."]}}, {"guests_per_nm2": 2.01, "guests'_spacing_along_their_rows_and_between_those_A": [7.0, 7.1], "doubts": ["Some of these results are doubtful; see the notes after them."], "results": {"r²SCAN": {"specific_resistance_fOhm_m2": 1.4, "conductance_per_fOhm_m2": 0.4519, "perfect_crystal's_ballistic_conductance_per_fOhm_m2": 1.23, "percent_of_channels_reflected": 63.4, "percent_that_must_reflect_for_want_of_a_channel_at_the_same_wavevector_of_this_cell": 7.0, "program's_estimate_of_the_k_sum's_error_in_the_conductance_percent": 0.9}, "PBEsol": {"specific_resistance_fOhm_m2": 1.32, "conductance_per_fOhm_m2": 0.4752, "perfect_crystal's_ballistic_conductance_per_fOhm_m2": 1.27, "percent_of_channels_reflected": 62.7, "percent_that_must_reflect_for_want_of_a_channel_at_the_same_wavevector_of_this_cell": 7.0, "program's_estimate_of_the_k_sum's_error_in_the_conductance_percent": 0.7}, "LAK": {"specific_resistance_fOhm_m2": 1.5, "conductance_per_fOhm_m2": 0.4285, "perfect_crystal's_ballistic_conductance_per_fOhm_m2": 1.2, "percent_of_channels_reflected": 64.2, "percent_that_must_reflect_for_want_of_a_channel_at_the_same_wavevector_of_this_cell": 6.0, "program's_estimate_of_the_k_sum's_error_in_the_conductance_percent": 0.8}}, "clean_boundary's_specific_resistance_fOhm_m2": {"r²SCAN": 1.12, "PBEsol": 1.07, "LAK": 1.19}, "added_resistance_fOhm_m2": {"r²SCAN": 0.29, "PBEsol": 0.25, "LAK": 0.31}, "added_as_percent_of_the_clean": {"r²SCAN": 26, "PBEsol": 23, "LAK": 26}, "agreement": "All 3 methods with a value have it raise the resistance, by 23% to 26%.", "in_r²SCAN": {"guest's_neighbours_within_1.25_times_its_shortest_bonds_A": {"Mo": [2.35, 2.35, 2.37, 2.37, 2.46, 2.49, 2.5]}, "widening_over_the_clean_boundary_A": 0.23, "grains'_slide_from_the_start_A": 0.01, "largest_change_in_a_distance_under_3.5_A_from_the_start_A": 0.17, "guest's_Bader_charge_e": -0.99}, "notes_on_the_results": {"doubts": ["In r²SCAN and PBEsol and LAK this cell or the clean one lacks the second, refined self-consistent run, so their difference is less sure.", "In the transmission's longer slab r²SCAN leaves a force of 0.12 eV/Å on a relaxed atom."]}}], "the_boundary": {"about": "In r²SCAN, for the clean boundary in the periodic bicrystal. A bond joins atoms within 3.8 Å. An atom is disturbed if its neighbours lie, as a root mean square, over a tenth of the shortest bond from their places in either grain.", "lattice_constants_A": [3.151, 3.151, 3.151], "energy_J_m2": 2.285, "excess_volume_A3_per_A2": 0.18, "repeat's_area_A2": 49.6, "the_boundary's_plane_is": "no mirror or glide plane", "disturbed_atoms_per_nm2": 36.3, "net_bonds_missing_per_nm2": 8.1, "shortest_distances_A": {"bicrystal": {"Mo–Mo": 2.51}, "bulk": {"Mo–Mo": 2.73}}}, "structure_at_2.01_guests_per_nm2": {"guest's_place_among_the_atoms_between_counted_from_0": 32, "repeat_in_the_plane_A": [[4.9818, -4.9818, 0.0], [4.9818, 4.9818, 0.0]], "lower_crystal": {"fills_the_heights_below_A": 2.61, "vectors_A": [[2.9891, -0.9964, 0.0], [0.9964, 2.9891, 0.0], [-1.9927, -0.9964, 1.5754]], "atoms_A": [["Mo", 1.494, -0.501, 6.548]]}, "atoms_between_A": [["Mo", 5.479, 1.492, 3.403], ["Mo", 1.492, -0.501, 3.404], ["Mo", 2.491, 2.488, 3.408], ["Mo", 8.467, 0.495, 3.408], ["Mo", 4.484, -1.498, 3.404], ["Mo", 3.483, 0.497, 4.96], ["Mo", 4.482, 3.482, 4.969], ["Mo", 5.479, -3.491, 4.963], ["Mo", 6.475, -0.5, 4.969], ["Mo", 2.493, -2.496, 4.96], ["Mo", 1.49, -0.501, 6.548], ["Mo", 4.485, -1.499, 6.548], ["Mo", 5.479, 1.491, 6.555], ["Mo", 2.492, 2.492, 6.569], ["Mo", 8.465, 0.489, 6.569], ["Mo", 3.473, 0.496, 8.087], ["Mo", 2.502, -2.497, 8.087], ["Mo", 5.478, -3.491, 8.109], ["Mo", 6.477, -0.488, 8.146], ["Mo", 4.48, 3.47, 8.146], ["Mo", 1.463, -0.503, 9.656], ["Mo", 4.512, -1.498, 9.656], ["Mo", 5.478, 1.49, 9.684], ["Mo", 7.48, -2.448, 9.749], ["Mo", 8.458, 0.447, 9.749], ["Mo", 3.409, 0.53, 11.085], ["Mo", 2.566, -2.531, 11.085], ["Mo", 5.478, -3.492, 11.211], ["Mo", 4.681, 3.36, 11.438], ["Mo", 6.276, -0.38, 11.438], ["Mo", 7.483, -2.245, 12.767], ["Mo", 8.457, 0.243, 12.767], ["Cl", 2.989, -1.001, 12.825], ["Mo", 4.94, -2.145, 13.527], ["Mo", 1.036, 0.143, 13.526], ["Mo", 4.307, 0.956, 13.633], ["Mo", 6.651, 2.023, 13.633], ["Mo", 6.141, -0.164, 15.035], ["Mo", 4.817, 3.143, 15.035], ["Mo", 1.99, 1.913, 15.254], ["Mo", 3.987, -3.917, 15.255], ["Mo", 2.989, -1.002, 15.286], ["Mo", 6.929, 1.988, 16.693], ["Mo", 4.03, 0.991, 16.693], ["Mo", 4.976, -2.0, 16.75], ["Mo", 1.001, -0.004, 16.75], ["Mo", 7.971, -1.002, 16.758], ["Mo", 4.974, 2.99, 18.282], ["Mo", 5.986, -0.012, 18.282], ["Mo", 3.982, -3.978, 18.324], ["Mo", 2.989, -1.002, 18.315], ["Mo", 1.996, 1.974, 18.324], ["Mo", 6.971, 1.986, 19.86], ["Mo", 3.99, 0.992, 19.86], ["Mo", 4.982, -1.995, 19.876], ["Mo", 7.971, -1.002, 19.881], ["Mo", 0.997, -0.009, 19.876], ["Mo", 5.979, -0.006, 21.456], ["Mo", 4.982, 2.984, 21.456], ["Mo", 3.985, -3.989, 21.46], ["Mo", 2.99, -1.002, 21.459], ["Mo", 1.995, 1.985, 21.46], ["Mo", 4.984, -1.996, 23.021], ["Mo", 3.986, 0.992, 23.02], ["Mo", 7.972, -1.002, 23.026], ["Mo", 6.976, 1.986, 23.02], ["Mo", 0.997, -0.008, 23.021]], "upper_crystal": {"fills_the_heights_above_A": 23.814, "vectors_A": [[2.9891, 0.9964, 0.0], [-0.9964, 2.9891, 0.0], [-0.9964, -1.9927, 1.5754]], "atoms_A": [["Mo", 6.976, 1.987, 19.876]]}}, "run_times": ["r²SCAN relaxation between two leads, in our DFT code (106 atoms): 16 s on one H200.", "r²SCAN relaxation of a bicrystal and its third vector, in our DFT code, 4 runs (82 to 165 atoms): 91 to 256 s each on 32 vCPUs (AMD EPYC, AMD EPYC 9755, Intel Xeon).", "r²SCAN relaxation between two leads, in our DFT code, 2 runs (107 to 193 atoms): 442 to 639 s each on 32 vCPUs (AMD EPYC 9755, Intel Xeon).", "r²SCAN transmission in our DFT code, 2 runs (167 to 313 atoms): 191 to 672 s each on one H100.", "PBEsol transmission in our DFT code (313 atoms): 619 s on one H100.", "LAK transmission in our DFT code, 3 runs (166 to 313 atoms): 234 to 791 s each on one H100.", "r²SCAN transmission in our DFT code (166 atoms): 4,591 s on 32 vCPUs (AMD EPYC 9755).", "PBEsol transmission in our DFT code, 2 runs (166 to 167 atoms): 3,511 to 4,365 s each on 32 vCPUs (AMD EPYC 9755, Intel Xeon)."]}